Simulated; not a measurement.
{"formula": "AgBi2F8", "space_group": "C2/m", "property": "electric field gradients and quadrupole couplings", "method": {"name": "r²SCAN", "program": "dft", "known_error": "In our tests on 74 crystals, none a known magnet or with a U, 83 quadrupole couplings lay typically 10% from the measured ones, but small ones can be far off, and in four salts with nearly degenerate d orbitals Fe's Mössbauer splittings were mostly 1.6 to 3 times too large."}, "notes": ["The gradients are for atoms at rest. Vzz is the tensor's principal value of largest size. A coupling is the size of eQVzz/h, for the isotope's tabulated quadrupole moment Q (Stone, IAEA, INDC(NDS)-0833, 2021, and for Bi arXiv:2503.19488). A site's number counts its element's sites in the structure's order. The gradients are calculated with harder PAW data than usual, which can change the gradients at elements other than Bi by about a tenth.", "Spin–orbit coupling is left out, which can move the gradients at and beside Bi. In our tests it moved some heavy elements' by next to nothing, and Bi's in Bi₂Se₃ by over half.", "The gradients are those of the magnetic state, whose order, uneven filling of the orbitals or slight distortion can give a site a gradient or an asymmetry that the structure's symmetry forbids. Where it makes a site's atoms differ, the largest is given. An NQR line leaves out the hyperfine field of that order, which would split it.", "The remaining notes are on the crystal's structure and ground state.", "r²SCAN can choose the wrong magnetic order, or give one to a crystal that really has none."], "caution": "The crystal's structure or ground state is in some doubt; see the notes after the results.", "structure": {"cell": {"a": 7.076, "b": 10.214, "c": 4.457, "beta": 108.05}, "sites": [["Ag", "2a", 0, 0, 0], ["Bi", "4h", 0, 0.308, 0.5], ["F", "4g", 0, 0.2183, 0], ["F", "4i", 0.3151, 0, 0.1731], ["F", "8j", 0.1977, 0.1392, 0.6066]], "relaxed_in": "r²SCAN", "starting_structure": "a calculated one from the Alexandria database"}, "values": {"sites": {"Ag": {"Vzz_1e21_V_per_m2": -13.3, "asymmetry": 0.34}, "Bi": {"Vzz_1e21_V_per_m2": 33.1, "asymmetry": 0.62, "Vzz_axis": "at 80° to its shortest bond (to F)", "isotope": "209Bi", "quadrupole_coupling_size_MHz": 338, "highest_NQR_line_MHz": 54.4}, "F1": {"Vzz_1e21_V_per_m2": -9.08, "asymmetry": 0.34}, "F2": {"Vzz_1e21_V_per_m2": 11.8, "asymmetry": 0.57}, "F3": {"Vzz_1e21_V_per_m2": 6.43, "asymmetry": 0.64}}}, "ground_state": {"method": "r²SCAN", "program": "dft", "energy_above_hull_meV_per_atom": 80, "magnetic_order": "antiferromagnetic"}, "notes_on_the_results": {"notes": ["By Löwdin's projections, Bi's p orbital along the axis of Vzz holds 0.38 electrons, and the two across it 0.44 each on average. These counts move charge from anions to cations, so they compare only between sites with like neighbours, and to about 0.03 electron. In our tests an imbalance of under 0.2 electron followed the gradient poorly.", "The remaining notes are on the crystal's structure and ground state.", "Without a U, the gap in r²SCAN of a compound with moments on an open d shell can be several times too narrow."]}, "run_times": {"this_property": ["r²SCAN single point with electric field gradients (22 atoms, 135 k-points, spin-polarised, 800 eV cutoff): 36 s on 16 vCPUs (AMD EPYC).", "r²SCAN single point (22 atoms, 135 k-points, spin-polarised): 24 s on 16 vCPUs (AMD EPYC).", "Together these used 16 vCPU-minutes."]}}